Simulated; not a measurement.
{"formula": "Ba2SrBiO6", "space_group": "P2_1/c", "property": "band gap", "method": {"name": "HSE06, without phonons or spin–orbit coupling", "program": "dft", "known_error": "We have no test on such magnets, and in our tests on 44 magnetic insulators of 3d metals HSE06 missed the measured gap by 0.7 eV on average."}, "notes": ["The least direct gap is taken within one spin.", "HSE06's band edges were sought on its k-mesh, at points where the ground state's bands lie at or near their edges, and where its own levels pointed to a narrower gap. So a place that symmetry doesn't fix is usually taken from those bands, and is only rough.", "HSE06 with spin–orbit coupling isn't set up here for magnets.", "Spin–orbit coupling, which is left out, may change this gap.", "Coordinates of k are in the reciprocal axes of the conventional cell.", "The remaining notes are on the crystal's structure and ground state.", "r²SCAN can give a metal moments that are too large, or that the real one lacks, and can choose the wrong order."], "caution": "The crystal's structure or ground state is in some doubt; see the notes after the results.", "structure": {"cell": {"a": 6.223, "b": 6.305, "c": 10.778, "beta": 125.1}, "sites": [["Ba", "4e", 0.2602, 0.0357, 0.7491], ["Sr", "2a", 0, 0, 0], ["Bi", "2d", 0.5, 0, 0.5], ["O", "4e", 0.1857, 0.0297, 0.2703], ["O", "4e", 0.2756, 0.6972, 0.0408], ["O", "4e", 0.356, 0.2351, 0.05]], "relaxed_in": "r²SCAN", "starting_structure": "a calculated one from the Alexandria database"}, "values": {"band_gap_eV": 0.23, "gap_type": "indirect", "valence_top_at": "near k = (0.28, 0, −0.26)", "conduction_bottom_at": "Γ", "least_direct_gap_eV": 0.26, "least_direct_gap_at": "Γ", "band_gap_with_spin_orbit_eV": null, "sizes_of_the_largest_moments_within_atomic_spheres_μB": {"O": 0.26}}, "ground_state": {"method": "r²SCAN", "program": "dft", "energy_above_hull_meV_per_atom": 62, "band_gap_eV": 0.0, "band_gap_with_spin_orbit_eV": 0.0, "magnetic_order": "ferromagnetic", "kind_of_order_is_decided_in_this_method": false}, "notes_on_the_results": {"notes": ["At their nearest, the two edges' k-points lie 0.28 Å⁻¹ apart.", "Both edges belong to the minority spin.", "The remaining notes are on the crystal's structure and ground state.", "The magnetic order is undecided, since the lowest states are too close to rank with confidence.", "The crystal's carriers and moments are those of holes in its anions' p bands. A functional without exact exchange spreads such holes too far, and so can a hybrid on the same symmetric structure. A real crystal would probably trap them, on single anions or in bonds between two, and not be a magnetic metal."]}, "run_times": {"this_property": ["HSE06 single point with band energies, 3 runs (20 atoms, 54 k-points, spin-polarised): from 1.7 min to 2.3 min (both of those: bands at 5 k-points) on 16 vCPUs (AMD EPYC), summing to 5.8 min."]}}